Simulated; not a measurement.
{"formula": "Sr2Ir3Ge5", "space_group": "Ibam", "property": "optical response and colour of a metal", "method": {"name": "r²SCAN", "program": "dft", "known_error": "In our tests on 21 metals, its reflectance near 633 nm missed the measured one by 4 percentage points in the median, but by 19 to 28 in copper, TiN and AuAl₂, and in an earlier test by 38 in VN."}, "notes": ["The spectrum is that of independent particles, without local fields or spin–orbit coupling. The free electrons' damping isn't calculated, but taken as 0.1 eV. The transitions between bands are smeared by 0.1 eV, and their lifetimes, which would smooth peaks and dips, are left out.", "A reflectance is a flat surface's at normal incidence, and the colour is that of its mirror reflection in daylight. They and ε are means over polarisations. The film is free-standing and has that mean ε, and the sunlight is AM1.5G. The sphere is far smaller than the wavelength, and a value for a range is a mean over photon energy.", "The lowest plasmon is taken as the first energy at which ε₁ rises through zero with an ε₂ under 2, or under 5 if that zero is sharp. The strongest peak of energy loss can lie far higher. Over 8 eV ε₁ often grazes zero, so the plasmon can be many eV wide, and another zero could have counted. Its energy hasn't been tested against measurement."], "values": {"unscreened_plasma_energy_of_free_electrons_eV": 2.79, "least_unscreened_plasma_energy_over_polarisations_eV": 2.71, "polarisation_of_plasmon_and_onset": "none, as they are those of the mean ε", "lowest_plasmon_eV": 16.26, "interband_onset_eV": null, "reflectance_percent": {"450 nm": 42, "550 nm": 47, "633 nm": 48, "650 nm": 49}, "permittivity_at_633_nm": {"ε1": 1.5, "ε2": 15}, "interband_ε2": {"0.5 eV": 64, "0.75 eV": 36, "1 eV": 24, "1.25 eV": 20, "1.5 eV": 22, "2 eV": 15, "3 eV": 11, "5 eV": 10}, "colour_CIELAB": {"L*": 74, "a*": 0, "b*": 5, "C*": 5}, "sunlight_absorbed_by_an_opaque_piece_percent": 48, "daylight_through_a_10_nm_film_percent": 31, "width_of_hyperbolic_range_eV": 0.0, "absorption_of_a_small_sphere_in_water_um2_per_um3": {"400 to 700 nm": 17, "700 to 1350 nm": 6.6}, "mean_interband_ε2_from_800_to_2500_nm": 30}, "structure": {"cell": {"a": 10.222, "b": 12.312, "c": 6.031}, "sites": [["Sr", "8j", 0.2315, 0.3663, 0], ["Ir", "4a", 0, 0, 0.25], ["Ir", "8j", 0.1053, 0.6398, 0], ["Ge", "4b", 0.5, 0, 0.25], ["Ge", "8g", 0, 0.2229, 0.25], ["Ge", "8j", 0.1604, 0.0992, 0]], "relaxed_in": "r²SCAN", "starting_structure": "a calculated one from the Alexandria database"}, "ground_state": {"method": "r²SCAN", "program": "dft", "energy_above_hull_meV_per_atom": 40, "magnetic_order": "none"}, "notes_on_the_results": {"notes": ["The free electrons' plasma energy is 2.79 eV (2.7 along a, 2.8 along b and 2.9 along c). The mean ε₁ first rises through zero at 1.16 eV, but with an ε₂ of 20 that is too damped to count as a plasmon. The lowest zero that is sharp, or has little loss, is the plasmon at 16.26 eV.", "The mean ε₂ of the transitions between bands is already over 1 at 0.3 eV, the lowest energy that is looked at, so no onset is given. A clear window, in which it stays under 1 just above the plasmon, is looked for only where the plasmon lies under 5 eV.", "At 633 nm, by axis, ε is −2.7 + 13i along a, 3.3 + 18i along b and 3.9 + 15i along c. Depending on the polarisation, it reflects 51% along a, 49% along b and 45% along c, a contrast of 6 points.", "The absorption of a small sphere of it in water has no strong, clear peak between 0.5 and 5 eV, but rises to 45 μm² per μm³ by 5 eV. The sphere's plasmon needs ε₁ near −3.5 and a small ε₂.", "From 1.43 eV to 2.06 eV, ε₁ is negative for one polarisation and positive for another, and that is the widest of several such stretches. But to count as hyperbolic it has to be larger in size than ε₂ in both, and no such range is 0.05 eV wide. Within that stretch it comes nearest at 1.67 eV, where ε is −5.5 + 22i along a, 4.7 + 18i along b and 0.78 + 16i along c."]}, "run_times": {"this_property": ["r²SCAN single point with independent-particle optics (20 atoms, 192 k-points, 96-point k-mesh for the optics, 302 bands, k·p interpolation between the k-points): 71 s on 16 vCPUs (Intel Xeon)."]}}